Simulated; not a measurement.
{"formula": "Na2Ca3B5O8(SO4)2(OH)2Cl", "space_group": "C2/c", "property": "elastic stiffness", "method": {"name": "r²SCAN, from the stresses under strains of about 1% with the atoms relaxed, at 0 K", "program": "dft", "known_error": "In our tests of r²SCAN on semiconductors and insulators without moments, the bulk modulus was typically 6% from the measured one (167 crystals), and the shear modulus 4%, mostly too high (57)."}, "notes": ["The constants are the independent ones, in Voigt's notation, with x along a and y in the plane of a and b.", "The first three moduli are a polycrystal's, as Hill's means of Reuss's and Voigt's bounds, and they give the sound speeds and the Debye temperature. The hydrostatic bulk modulus is a single crystal's, in the limit of zero pressure. The minimum conductivity is Cahill's estimate of what vibrations alone would carry in the same solid fully disordered, at high temperature, and isn't the crystal's.", "An elastically stable crystal can still have unstable vibrations.", "The remaining notes are on the crystal's structure and ground state.", "The gap in r²SCAN is typically 20 to 30% too narrow, by our tests."], "structure": {"cell": {"a": 10.088, "b": 7.825, "c": 18.704, "beta": 92.82}, "sites": [["Na", "8f", 0.157, 0.2775, 0.0764], ["Ca", "4e", 0, 0.3928, 0.25], ["Ca", "8f", 0.0879, 0.2595, 0.5975], ["H", "8f", 0.1523, 0.0551, 0.423], ["B", "4e", 0, 0.8067, 0.25], ["B", "8f", 0.1658, 0.0137, 0.8175], ["B", "8f", 0.2397, 0.2694, 0.7496], ["S", "8f", 0.1376, 0.477, 0.4223], ["Cl", "4a", 0, 0, 0], ["O", "8f", 0.0128, 0.4548, 0.3759], ["O", "8f", 0.0397, 0.1017, 0.8151], ["O", "8f", 0.1105, 0.3114, 0.7297], ["O", "8f", 0.1352, 0.345, 0.9499], ["O", "8f", 0.1383, 0.3542, 0.4809], ["O", "8f", 0.154, 0.1425, 0.2725], ["O", "8f", 0.22, 0.0338, 0.3891], ["O", "8f", 0.2291, 0.3709, 0.2096], ["O", "8f", 0.2471, 0.0446, 0.6223]], "relaxed_in": "r²SCAN", "starting_structure": "a calculated one from the Materials Project"}, "values": {"bulk_modulus_GPa": 57.3, "shear_modulus_GPa": 41.1, "young_modulus_GPa": 99.5, "poisson_ratio": 0.21, "elastically_stable": true, "elastic_constants_GPa": {"C11": 144, "C12": 37.9, "C13": 24.2, "C22": 97.3, "C23": 24.7, "C33": 109, "C44": 30.1, "C55": 36.9, "C66": 58.5, "C15": 10.6, "C25": -3.0, "C35": 2.9, "C46": -0.8}, "density_g_per_cm3": 2.75, "hydrostatic_bulk_modulus_GPa": 56.4, "bulk_modulus_bounds_GPa": [56.4, 58.2], "shear_modulus_bounds_GPa": [39.5, 42.7], "universal_anisotropy_index": 0.44, "bulk_over_shear_modulus": 1.39, "young_moduli_along_x_y_z_GPa": [124, 83.2, 101], "linear_compressibilities_along_x_y_z_per_TPa": [4.05, 6.95, 6.73], "longitudinal_sound_speed_km_per_s": 6.39, "transverse_sound_speed_km_per_s": 3.87, "mean_sound_speed_km_per_s": 4.27, "debye_temperature_K": 569, "minimum_lattice_thermal_conductivity_W_per_m_K": 1.6}, "measured": ["Measured: density 2.753 g/cm³ (heidornite, single crystal, measured specific gravity).", "Measured: density 2.698 g/cm³ (heidornite, single crystal, calculated from X-ray cell)."], "ground_state": {"method": "r²SCAN", "program": "dft", "energy_above_hull_meV_per_atom": 0, "magnetic_order": "none"}, "run_times": {"this_property": ["r²SCAN relaxation in a fixed cell for the elastic constants, 9 runs (66 atoms, 30 k-points): from 17 s (2 steps) to 1.9 min (6 steps) on 16 vCPUs, summing to 9.5 min."]}}